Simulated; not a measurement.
{"formula": "La4O4SeS2", "space_group": "Amm2", "property": "spin–orbit splittings at the band edges", "method": {"name": "r²SCAN with spin–orbit coupling", "program": "dft", "known_error": "In our tests on 11 semiconductors with no atom heavier than tellurium, r²SCAN's split-off energies were typically 5% under the measured ones (in Carrier and Wei, arXiv:cond-mat/0403409), while its gaps are usually too narrow, and its spin splittings have had only one test against measurement (Sakano et al., arXiv:1205.3005)."}, "notes": ["The bands, and so the gap, were made self-consistent with spin–orbit coupling, with no atom moved.", "Coordinates of k are in the reciprocal axes of the conventional cell.", "The remaining notes are on the crystal's structure and ground state.", "The gap in r²SCAN is typically 20 to 30% too narrow, by our tests."], "structure": {"cell": {"a": 8.531, "b": 4.068, "c": 13.026}, "sites": [["La", "2a", 0, 0, 0], ["La", "2b", 0.5, 0, 0.011], ["La", "4c", 0.2392, 0, 0.6866], ["O", "2a", 0, 0, 0.5892], ["O", "2b", 0.5, 0, 0.6118], ["O", "4c", 0.246, 0, 0.0866], ["Se", "2a", 0, 0, 0.3113], ["S", "4c", 0.3735, 0, 0.3504]], "relaxed_in": "r²SCAN", "starting_structure": "a calculated one, made by putting other elements into a structure from the Materials Project or the Crystallography Open Database and relaxing it with the learned potential PET-OMat"}, "values": {"r²SCAN_gap_without_the_coupling_eV": 2.54, "r²SCAN_gap_with_the_coupling_eV": 2.51, "valence_top_at": "near k = (0.46, 0, 0)", "conduction_bottom_at": "zone-boundary point k = (0.5, 0, 0)", "valence_spin_splitting_meV": 7, "valence_spin_splitting_coefficient_α_eV_Å": 0.12, "conduction_spin_splitting_meV": 0, "conduction_spin_splitting_coefficient_α_eV_Å": 0.13}, "ground_state": {"method": "r²SCAN", "program": "dft", "energy_above_hull_meV_per_atom": 2, "magnetic_order": "none"}, "notes_on_the_results": {"notes": ["Without the coupling, neither edge is a threefold level that lies clear of the other bands, so no split-off energy is given.", "Spins at the valence edge: the band's two branches lie 7.1 meV apart. The edge lies 0.031 Å⁻¹ from the zone-boundary point k = (0.5, 0, 0), where time reversal makes them meet, and 1.7 meV higher than the band there. Near that point they part by 2αk, with a linear coefficient α of 0.12 eV Å along [1 0 0], 0.07 along [0 1 0], and next to nothing at right angles to both. The spins circle round the point at right angles to k, in Rashba's pattern. Their component along any one axis makes up at most 71% of their squared length, with each direction of k weighted by its splitting squared. Rashba's pattern makes up 95% of the spins' squared length, with the same weights.", "Spins at the conduction edge: the band's two branches lie within 1 meV of each other. Near the zone-boundary point k = (0.5, 0, 0) they part by 2αk, with a linear coefficient α of 0.13 eV Å along [1 0 0] and next to nothing across it. The spins keep mostly to one axis, along [0 1 0]. Their component along it makes up 97% of their squared length, with each direction of k weighted by its splitting squared. Rashba's pattern makes up 68% of the spins' squared length, with the same weights."]}, "run_times": {"this_property": ["r²SCAN+SOC single point with band energies (11 atoms, 48 k-points, with a search for the band edges over many further k-points): 56 s on 16 vCPUs (AMD EPYC)."]}}